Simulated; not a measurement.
{"formula": "Ca2CoNbO6", "space_group": "P2_1/c", "property": "band gap under pressure", "method": {"name": "r²SCAN+U (U = 2.3 eV on Co), from cells of slightly less and more volume with the shape and atoms relaxed, at 0 K", "program": "dft", "known_error": "In our tests of r²SCAN on nine mostly stiff crystals without moments, the gap's dE/d ln V was on average 1.0 eV from the measured one and its dE/dP 7 meV per GPa, though a soft crystal's error per GPa can be many times that."}, "notes": ["The remaining notes are on the crystal's structure and ground state.", "In a compound of low-spin Fe, Co or Ni without moments, the gap in r²SCAN+U can be too wide as well as too narrow."], "values": {"gap_slope_with_pressure_meV_per_GPa": 10.1, "gap_slope_with_log_volume_eV": -1.95, "least_direct_gap_slope_with_log_volume_eV": -2.03, "hydrostatic_bulk_modulus_GPa": 193}, "structure": {"cell": {"a": 5.351, "b": 5.419, "c": 9.276, "beta": 124.98}, "sites": [["Ca", "4e", 0.2398, 0.0404, 0.7484], ["Co", "2a", 0, 0, 0], ["Nb", "2d", 0.5, 0, 0.5], ["O", "4e", 0.1682, 0.2147, 0.4623], ["O", "4e", 0.2465, 0.7079, 0.461], ["O", "4e", 0.3198, 0.0164, 0.2459]], "relaxed_in": "r²SCAN+U (U = 2.3 eV on Co)", "starting_structure": "a calculated one from the Alexandria database"}, "ground_state": {"method": "r²SCAN+U", "program": "dft", "energy_above_hull_meV_per_atom": 20, "band_gap_eV": 2.34, "magnetic_order": "none"}, "notes_on_the_results": {"notes": ["With 2% less and more volume (steps of 0.02 in ln V), and the shape and atoms relaxed, the pressure changes by +4.03 and −3.68 GPa, which is a bulk modulus of 193 GPa. Each 1% of volume changes a by 0.32%, b by 0.34% and c by 0.34%, and the angles too.", "The r²SCAN+U gap changes by +38 meV when squeezed and by −40 meV when stretched, so dE/d ln V is −1.95 eV and dE/dP is 10.1 meV per GPa.", "The least direct gap changes by +40 meV when squeezed and by −41 meV when stretched, so its dE/d ln V is −2.03 eV and its dE/dP is 10.5 meV per GPa."]}, "run_times": {"this_property": ["r²SCAN+U relaxation in a fixed cell, 7 runs (20 atoms, 200 k-points): from 13 s (1 step) to 29 s (4 steps) on 16 vCPUs, summing to 2.5 min.", "r²SCAN+U single point with band energies, 3 runs (20 atoms, 200 k-points): from 13 s (bands at 67 k-points) to 15 s (bands at 69 k-points) on 16 vCPUs (AMD EPYC), summing to 42 s.", "Together these used 52 vCPU-minutes."]}}